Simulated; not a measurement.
{"formula": "Ag2Pb3Bi7Cu3S16", "space_group": "P2_1/m", "property": "orbital make-up of the electronic states", "method": {"name": "r²SCAN, with Löwdin's projections of the states", "program": "our DFT code", "known_error": "In our tests on 61 crystals, our DFT code and VASP agreed within 0.05 eV on a centre and 1 point on a share nine times in ten, but another choice of orbitals often changes a share by 10 to 60% of itself, and typically moves a centre by 0.1 eV, or by 0.3 for an early metal's d and 0.7 for a metal's p."}, "notes": ["Our DFT code projects the states on free atoms' orbitals, made orthogonal by Löwdin's method, and our own script averages over energy, so counts and shares are approximate.", "A shell's centre is the mean energy of the middle 80% of its filled states, over all its element's atoms, and its marks are the means around their 10% and 90% points. Its count includes its share of the bonds, so a formally empty shell has one too.", "Energies are from the valence-band top, and states are counted down to −12 eV, or −17 for Pb 6s, Pb 6p, Bi 6s, Bi 6p and S 3p. A shell may have gaps between its marks, so its centre is a mean and needn't be a level. Weight in a distant band can pull a mark far out, and the centre too.", "The shares of the highest filled and the lowest empty state are means over any states that are degenerate with them. Those within 0.3 eV can differ, since a flatter band nearby can outweigh that state.", "The rest of the states lies in shells that aren't named, such as most elements' outer s, or in no orbital, as between the atoms. Most metals' empty p shells aren't projected on, so their neighbours' counts and shares take in part of that weight.", "These states are calculated without spin–orbit coupling, which would split Bi 6p and Pb 6p, and could mix or swap the make-up of the band edges.", "The remaining notes are on the crystal's structure and ground state.", "The ground state's band edges weren't searched for again with spin–orbit coupling, so its gap with that may be too wide. The ground state's two gaps alone don't show whether spin–orbit coupling has inverted the bands.", "r²SCAN puts Cu's and Ag's filled d levels too high, so such a compound's gap is typically 0.6 to 1.1 eV too narrow, and can close.", "With spin–orbit coupling a gap in r²SCAN is usually too narrow, unless the bands are inverted, so it needn't be nearer the real one than the gap without."], "structure": {"cell": {"a": 12.723, "b": 4.032, "c": 29.199, "beta": 101.88}, "sites": [["Ag", "2e", 0.062, 0.25, 0.4492], ["Ag", "2e", 0.8898, 0.25, 0.9506], ["Pb", "2e", 0.3639, 0.25, 0.1735], ["Pb", "2e", 0.6871, 0.25, 0.1592], ["Pb", "2e", 0.8229, 0.25, 0.6604], ["Bi", "2e", 0.0171, 0.25, 0.146], ["Bi", "2e", 0.1368, 0.25, 0.6434], ["Bi", "2e", 0.2186, 0.25, 0.9542], ["Bi", "2e", 0.4013, 0.25, 0.4431], ["Bi", "2e", 0.5156, 0.25, 0.6931], ["Bi", "2e", 0.5533, 0.25, 0.9442], ["Bi", "2e", 0.7384, 0.25, 0.4557], ["Cu", "2e", 0.0334, 0.25, 0.7571], ["Cu", "2e", 0.2268, 0.25, 0.2517], ["Cu", "2e", 0.7203, 0.25, 0.2618], ["S", "2e", 0.0245, 0.25, 0.3637], ["S", "2e", 0.0463, 0.25, 0.2382], ["S", "2e", 0.1115, 0.25, 0.5354], ["S", "2e", 0.1602, 0.25, 0.8588], ["S", "2e", 0.1952, 0.25, 0.7362], ["S", "2e", 0.3039, 0.25, 0.0568], ["S", "2e", 0.3564, 0.25, 0.3475], ["S", "2e", 0.4295, 0.25, 0.5468], ["S", "2e", 0.4932, 0.25, 0.8529], ["S", "2e", 0.5395, 0.25, 0.2531], ["S", "2e", 0.6202, 0.25, 0.0569], ["S", "2e", 0.6956, 0.25, 0.754], ["S", "2e", 0.7124, 0.25, 0.3627], ["S", "2e", 0.7494, 0.25, 0.5614], ["S", "2e", 0.8483, 0.25, 0.8652], ["S", "2e", 0.9218, 0.25, 0.0367]], "relaxed_in": "r²SCAN", "starting_structure": "a measured one from the Crystallography Open Database"}, "values": {"filled_shells": {"Ag 4d": {"electrons_per_atom": 9.8, "centre_eV": -3.86, "lower_mark_eV": -5.1, "upper_mark_eV": -2.4}, "Pb 6s": {"electrons_per_atom": 1.9, "centre_eV": -7.99, "lower_mark_eV": -10.3, "upper_mark_eV": -2.6}, "Pb 6p": {"electrons_per_atom": 1.5, "centre_eV": null, "lower_mark_eV": null, "upper_mark_eV": -2.1}, "Bi 6s": {"electrons_per_atom": 2.0, "centre_eV": -10.99, "lower_mark_eV": -14.6, "upper_mark_eV": -4.1}, "Bi 6p": {"electrons_per_atom": 2.2, "centre_eV": null, "lower_mark_eV": null, "upper_mark_eV": -2.3}, "Cu 3d": {"electrons_per_atom": 9.7, "centre_eV": -2.14, "lower_mark_eV": -4.0, "upper_mark_eV": -1.1}, "S 3p": {"electrons_per_atom": 4.7, "centre_eV": -3.45, "lower_mark_eV": -6.0, "upper_mark_eV": -1.4}}, "shares_within_0.3_eV_of_the_valence_band_top_percent": {"Cu 3d": 49, "S 3p": 38, "Bi 6p": 5, "Pb 6p": 2, "the rest": 6}, "shares_within_0.3_eV_of_the_conduction_band_bottom_percent": {"Bi 6p": 47, "S 3p": 15, "Pb 6p": 14, "Cu 3d": 3, "Bi 6s": 1, "Ag 4d": 1, "the rest": 19}, "shares_of_the_highest_filled_state_percent": {"Cu 3d": 42, "S 3p": 38, "Bi 6p": 10, "Pb 6p": 3, "the rest": 6}, "shares_of_the_lowest_empty_state_percent": {"Bi 6p": 51, "Pb 6p": 12, "S 3p": 12, "Cu 3d": 2, "Bi 6s": 1, "the rest": 20}}, "ground_state": {"method": "r²SCAN", "program": "our DFT code", "energy_above_hull_meV_per_atom": 0, "magnetic_order": "none"}, "notes_on_the_results": {"notes": ["Part of Pb 6p lies far down, among the s bands, which pull its lower mark down to −13.5 eV, and can pull its centre too, which comes out at −4.93 eV, so neither is given as a value.", "Part of Bi 6p lies far down, among the s bands, which pull its lower mark down to −12.8 eV, and can pull its centre too, which comes out at −5.14 eV, so neither is given as a value."]}, "run_times": {"this_property": ["Our DFT code, r²SCAN single point with density of states (62 atoms, 63 k-points, 210-point k-mesh for the density of states): 15 min on 16 vCPUs (Intel Xeon)."]}}